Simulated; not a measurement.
{"formula": "SrCu3Fe4O12", "space_group": "Im-3", "property": "orbital make-up of the electronic states", "method": {"name": "r²SCAN+U (U = 2.5 eV on Fe), with Löwdin's projections of the states", "program": "our DFT code", "known_error": "In our tests on eleven compounds of Cr to Ni, VASP's U, which acts on other orbitals than our DFT code's, gave the d states 1 to 9 points more of the valence edge, in one made the lowest empty state another band's, and moved the d states' centre up by up to 0.4 eV and the anion's p down by up to 0.6 in the five where those were compared, while another choice of orbitals often changes a share by 10 to 60% of itself."}, "notes": ["Our DFT code projects the states on free atoms' orbitals, made orthogonal by Löwdin's method, and our own script averages over energy, so counts and shares are approximate.", "A shell's centre is the mean energy of the middle 80% of its filled states, over all its element's atoms, and its marks are the means around their 10% and 90% points. Its count includes its share of the bonds, so a formally empty shell has one too.", "What a shell has below the lowest energy that is counted, as in the 2s bands of N, O and F, is left out, so its count can be short.", "Energies are from the Fermi level, and states are counted down to −12 eV. A shell may have gaps between its marks, so its centre is a mean and needn't be a level. Weight in a distant band can pull a mark far out, and the centre too.", "The U lowers the filled states of the shell that it acts on and raises the empty ones, so these figures depend on its size.", "Densities of states are of both spins, and are converged to about 5%, except beside narrow peaks and in dips. Those at the Fermi level are averaged over about 0.1 eV, so beside a steep edge they take in its tail.", "The rest of the states lies in shells that aren't named, such as most elements' outer s, or in no orbital, as between the atoms. Most metals' empty p shells aren't projected on, so their neighbours' counts and shares take in part of that weight.", "The empty d shell of Sr is projected on for the shares, and not for the counts.", "The d shell of Sr is wide enough to take in part of the neighbours' states, so its weight at the Fermi level can be too high.", "The remaining notes are on the crystal's structure and ground state.", "r²SCAN binds monovalent Cu in oxides too weakly against divalent Cu and the metal, by about 0.1 eV for each Cu atom in our test against measurement. So it makes Cu₂O unstable against CuO and Cu, though the real one is stable.", "r²SCAN+U can choose the wrong magnetic order, or give one to a crystal that really has none."], "caution": "The crystal's structure or ground state is in some doubt; see the notes after the results.", "structure": {"cell": {"a": 7.387}, "sites": [["Sr", "2a", 0, 0, 0], ["Cu", "6b", 0, 0.5, 0.5], ["Fe", "8c", 0.25, 0.25, 0.25], ["O", "24g", 0, 0.1705, 0.3161]], "relaxed_in": "r²SCAN+U (U = 2.5 eV on Fe)", "starting_structure": "a calculated one from the Materials Project"}, "values": {"filled_shells": {"Cu 3d": {"electrons_per_atom": 9.0, "centre_eV": -3.12, "lower_mark_eV": -5.4, "upper_mark_eV": -1.3}, "Fe 3d": {"electrons_per_atom": 5.6, "centre_eV": -6.05, "lower_mark_eV": -7.4, "upper_mark_eV": -2.1}, "O 2p": {"electrons_per_atom": 5.1, "centre_eV": -3.21, "lower_mark_eV": -6.1, "upper_mark_eV": -0.9}}, "states_at_the_fermi_level_per_eV_per_atom": 0.21, "mean_states_per_eV_per_atom_in_ranges_from_the_fermi_level": {"−1.5 to 0 eV": 0.69, "−0.3 to 0 eV": 0.25, "0 to 0.3 eV": 0.11, "0 to 1.5 eV": 0.23}, "shares_at_the_fermi_level_percent": {"O 2p": 66, "Fe 3d": 20, "Cu 3d": 10, "the rest": 4}, "states_at_the_fermi_level_per_eV_per_atom_of_its_element": {"Sr 4d": 0.013, "Cu 3d": 0.14, "Fe 3d": 0.2, "O 2p": 0.23}}, "ground_state": {"method": "r²SCAN+U", "program": "our DFT code", "energy_above_hull_meV_per_atom": 38, "magnetic_order": "antiferromagnetic"}, "notes_on_the_results": {"notes": ["Within 1.5 eV of the Fermi level the density of states, per eV and atom and averaged over about 0.1 eV, is highest (1.34) at −1.00 eV. It stays above half of that from −2.78 to −0.73 eV. Unaveraged, it is under 0.002, as in a gap or a very light band, from about +1.48 to +1.68 eV.", "The remaining notes are on the crystal's structure and ground state.", "In its magnetic order, a distortion strains the crystal by up to 0.5%, which is averaged out in the structure that is given.", "The electrons with a U may settle in several states, and this is the lowest that a search found in this cell.", "The crystal comes out as a metal with its U, which suits insulators: a U favours moments, and an order of charges or orbitals that would open a gap can be missed."]}, "run_times": {"this_property": ["Our DFT code, r²SCAN+U single point with density of states, 2 runs (40 atoms, 5×5×5 k-mesh, 9×9×9 k-mesh for the density of states, spin-polarised): 2.5 to 3.2 min each on 16 vCPUs (AMD EPYC).", "Of these, the runs added for the analysis of the shells (methods run: r²SCAN+U) used 40 vCPU-minutes.", "Of these, the runs added for the analysis of the Fermi level (methods run: r²SCAN+U) used 51 vCPU-minutes.", "A calculation may also rest on runs that weren't added for it."]}}